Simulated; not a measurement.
{"film": "amorphous In–Ga–Zn oxide (In:Ga:Zn = 1:1:2)", "defect": "one H in an oxygen vacancy", "method": "Plane-wave PAW DFT in VASP 6.6.1, with the potentials In_d, Ga_d_GW, Zn, O and H, at 450 eV, in a periodic amorphous cell of about 72 metal atoms, made self-consistent at the one k-point (¼, ¼, ¼). Each run begins with a rough one in PBEsol, which in a charged cell gives a BRMIX warning, as it starts from neutral atoms. Every run is a single point at a structure that r²SCAN relaxed in our DFT code, in a cell that a learned potential had quenched. A defect's structure is a minimum from a search about one site. It needn't be the lowest there, nor its charge the stable one. The cell has one defect for about 100 O, and a uniform background cancels any charge. Its O are matched to the perfect film's by the least movement, which also names any vacant site, and a distance from the defect is from the nearest of that site and its H. r²SCAN and LAK are meta-GGAs, and HSE06 is a screened hybrid. A quadrupole coupling, as NMR sees it, is C_Q = eQV_zz/h, where V_zz is the largest principal value in size of the electric field gradient at the nucleus, with the atoms at rest and no spin. η is that tensor's asymmetry, from 0 to 1, and near 1 the sign of C_Q means little. Q is 2.85783 for ²H, −25.58 for ¹⁷O, 772 for ¹¹⁵In, 107 for ⁷¹Ga and 122 for ⁶⁷Zn, in mb (Pyykkö, Mol. Phys. 116, 1328, 2018), the last good to 8%. The cores are frozen, so their polarisation is left out. The atoms described are any H, any hydroxyl's O, the nearest metal to any H on metal and, where electrons are trapped, the nearby metal or pair of metals whose spheres gain most s electrons in r²SCAN. Beside an H, those must also match the metals that hold the electrons in our DFT code. If that leaves no O or no metal, the most changed one is added, which is that within 4 Å whose 1s level the defect moves most, up or down. In, Ga and Zn count as bonded to O within 2.65, 2.35 and 2.5 Å, and to H within 2.45, 2.2 and 2.25, and H to O within 1.3.", "film's_making": "The film is modelled by 8 cubic, periodic and stoichiometric cells of 162 atoms, with no surface and no hydrogen of their own. A learned potential cooled each from a melt, at 30 K/ps from 1,900 to 700 K, at no pressure. Most compositions were cooled more slowly, but those like this one then tend to crystallise. r²SCAN relaxed the cells to zero pressure, though a cube keeps a shear stress of about 1 GPa, and aged them: it put a vacancy (neutral, and +2) or a proton at each O, or a hydride beside each metal atom, relaxed, undid that and relaxed again, and kept any form that was over 0.04 eV lower with no O–O or metal–metal bond. A wider search can still find lower ones. A sputtered or ALD film isn't made so, and its structure may differ.", "known_errors": "Against PySCF's r²SCAN with all electrons in 11 small molecules, the gradients at In, Ga and Zn were on average 10 to 12% too small with the usual potentials, and 2 to 4% with semicore ones, which free the next s and p shells. With either they were about 4% too small at O, and 3% too large at H. In four cells of amorphous InGaZnO₄, semicore potentials raised In's by 10%, Ga's by 9% and Zn's by 4%. No value here is corrected for that. In five defects' cells with the usual potentials, a cutoff of 600 eV or four k-points moved an element's in r²SCAN by under 1% on average. No larger cell was tried, and no second code has repeated a film.", "lab_check": "Against seven measured couplings of Zn, Ga and O in crystalline oxides and hydroxides, r²SCAN's median miss was 20%, which misses our bar of 15%, LAK's 20% and HSE06's 18%. r²SCAN's were 20 to 26% too small at three Ga, 43% at the one Zn, and up to 17% too large at three O. With semicore potentials, which we tried afterwards, its median miss was 18%. We found none at In or H, or in a film.", "series": "Quadrupole couplings: single H atoms in oxygen vacancies in amorphous In–Ga–Zn oxide (In:Ga:Zn = 1:1:2)", "cell": {"name": "cell 5, site 159", "atoms_with_no_defect": "In18 Ga18 Zn36 O90", "side_Å": 12.83, "film's_density_g/cm³": 5.67}, "charge": "−1", "hydrogen_is": "H on metal", "metals_about_the_vacant_site_in_the_perfect_film": "Ga2Zn", "atoms_within_4_Å_of_the_defect_or_described_below,_by_their_numbers_in_this_cell,_xyz_in_Å": "the vacant site: 0.04 3.42 -1.42; H 161: 0.00 0.00 0.00; Zn 45: 0.46 2.54 -2.45; Ga 27: 1.35 0.34 0.61; In 3: 1.42 4.70 -1.20; Zn 63: -0.38 -0.73 -1.91; O 147: -0.81 1.26 -1.64; Zn 68: -2.02 4.31 -1.19; Ga 21: -1.75 1.49 0.00; O 119: -2.32 -0.14 0.56; O 137: -0.22 -2.46 -0.90; O 109: 2.33 -1.19 0.26; O 122: 1.04 0.76 2.42; Ga 29: 1.17 -2.63 0.37; O 149: 0.97 4.84 1.08; O 134: 2.14 1.46 -2.56; O 84: -1.60 5.34 0.40; O 95: 0.26 -2.38 1.98; O 110: 2.58 1.69 0.41; O 80: -1.94 5.48 -2.68; O 136: -2.97 2.68 -0.80; O 158: -1.37 2.36 1.60; O 90: 1.54 5.54 -3.36; O 87: -0.54 2.02 -4.36; Zn 53: -0.66 4.15 1.74; Zn 64: 0.60 -0.96 3.29; O 140: 0.85 -5.98 -1.00; Zn 39: -1.97 1.15 -3.37; O 76: 1.05 -1.03 -3.31; Zn 49: -2.66 -0.44 2.44; O 98: -2.06 -0.78 -2.97; Ga 26: 3.39 1.80 -1.25; Zn 71: -0.08 -6.25 0.63; Ga 35: -1.89 -3.32 -0.86; O 101: 3.09 5.67 -0.27", "about_this_form": ["A wider search in r²SCAN has since found a lower form at this site and charge.", "Its H is bonded as at charge +1, and metals nearby trap the two further electrons. Except in Ga-rich films with no In, such forms nearly always lie over their site's form at +1 in HSE06, even with the Fermi level at the conduction edge."], "nuclei": [{"nucleus": "²H of atom 161", "is": "an H on metal", "neighbours_(and_how_many_O_each_metal_has)": "Ga at 1.52 Å (3 O), Zn at 2.08 Å (4 O); nearest O at 2.22 and 2.39 Å", "C_Q_MHz": {"r²SCAN": 0.087, "LAK": 0.091, "HSE06": 0.088}, "η": {"r²SCAN": 0.2, "LAK": 0.2, "HSE06": 0.21}}, {"nucleus": "¹⁷O of atom 80", "is": "the most changed O within 4 Å", "neighbours_(and_how_many_O_each_metal_has)": "Zn at 1.90 Å (3 O), Ga at 1.90 Å (4 O), Zn at 2.02 Å (4 O)", "from_the_defect_Å": 3.12, "in_the_perfect_film": "Ga at 1.85 Å (4 O), Zn at 1.91 Å (4 O), Zn at 1.95 Å (4 O)", "moved_from_there_Å": 0.44, "in_the_perfect_film_in_r²SCAN": {"C_Q_MHz": 4.39, "η": 0.12}, "C_Q_MHz": {"r²SCAN": 2.91, "LAK": 2.64, "HSE06": 3.04}, "η": {"r²SCAN": 0.48, "LAK": 0.45, "HSE06": 0.46}}, {"nucleus": "⁷¹Ga of atom 27", "is": "the nearest metal to an H on metal", "neighbours": "O at 1.84, 1.85 and 1.88 Å; H at 1.52 Å; nearest metal In at 2.94 Å", "from_the_defect_Å": 1.52, "in_the_perfect_film": "O at 1.80, 1.84, 1.85 and 1.86 Å; nearest metal In at 2.95 Å", "moved_from_there_Å": 0.3, "in_the_perfect_film_in_r²SCAN": {"C_Q_MHz": -13.1, "η": 0.82}, "C_Q_MHz": {"r²SCAN": -29.2, "LAK": -29.3, "HSE06": -30.0}, "η": {"r²SCAN": 0.77, "LAK": 0.77, "HSE06": 0.76}}, {"nucleus": "¹¹⁵In of atom 3", "is": "a metal with a share of the trapped electrons", "neighbours": "O at 2.15, 2.24, 2.32 and 2.33 Å; nearest metal Zn at 2.67 Å", "from_the_defect_Å": 1.89, "in_the_perfect_film": "O at 2.02, 2.08, 2.14, 2.22 and 2.26 Å; nearest metal Zn at 2.90 Å", "moved_from_there_Å": 0.26, "s_electrons_gained_in_r²SCAN": 0.12, "in_the_perfect_film_in_r²SCAN": {"C_Q_MHz": -365, "η": 0.4}, "C_Q_MHz": {"r²SCAN": -419, "LAK": -425, "HSE06": -444}, "η": {"r²SCAN": 0.4, "LAK": 0.38, "HSE06": 0.39}}, {"nucleus": "⁶⁷Zn of atom 45", "is": "a metal with a share of the trapped electrons", "neighbours": "O at 1.98, 2.00 and 2.22 Å; nearest metal In at 2.67 Å", "from_the_defect_Å": 1.42, "in_the_perfect_film": "O at 1.92, 2.00, 2.00 and 2.09 Å; nearest metal In at 2.98 Å", "moved_from_there_Å": 0.79, "s_electrons_gained_in_r²SCAN": 0.06, "in_the_perfect_film_in_r²SCAN": {"C_Q_MHz": -14.1, "η": 0.93}, "C_Q_MHz": {"r²SCAN": 16.2, "LAK": 16.8, "HSE06": 16.9}, "η": {"r²SCAN": 0.59, "LAK": 0.61, "HSE06": 0.61}}], "other_atoms_within_4_Å": {"columns": "the atom (and its neighbours), its distance from the defect in Å, C_Q in MHz in the perfect film in r²SCAN, the same here in r²SCAN, LAK and HSE06, and η here in r²SCAN", "rows": ["Zn 63 (4 O and 1 H, was 4 O) 2.08 8.3 -12.9 -13.3 -13.4 0.27", "O 147 (GaZn3, was Ga2Zn) 2.22 5.86 3.06 2.91 3.12 0.89", "Zn 68 (3 O, was 4 O) 2.25 -13.0 46.3 46.9 46.7 0.24", "Ga 21 (4 O) 2.30 -11.7 21.9 22.0 22.7 0.25", "O 119 (GaZn2) 2.39 3.63 -3.72 -3.49 -3.90 0.86", "O 137 (Ga2Zn) 2.63 4.85 6.17 5.83 6.33 0.63", "O 109 (Ga2Zn) 2.63 5.14 4.84 4.45 5.09 0.13", "O 122 (InGaZn2) 2.74 3.25 3.69 3.49 3.82 0.48", "Ga 29 (4 O) 2.90 11.0 11.5 11.4 11.9 0.94", "O 149 (In2Zn2) 3.02 -2.20 -2.65 -2.44 -2.83 0.24", "O 134 (Ga2Zn) 3.10 5.60 5.43 5.00 5.64 0.41", "O 84 (Zn4) 3.11 1.59 2.17 2.08 2.22 0.82", "O 95 (Ga2Zn) 3.11 5.81 5.67 5.28 5.89 0.16", "O 110 (InGa2) 3.12 5.12 4.95 4.57 5.21 0.41", "O 136 (Ga2Zn) 3.16 5.29 5.33 5.11 5.47 0.43", "O 158 (GaZn3) 3.16 -2.88 -3.65 -3.49 -3.81 0.25", "O 90 (In2Zn2, was InZn3) 3.24 2.39 4.13 3.95 4.35 0.41", "O 87 (GaZn3) 3.30 3.61 -2.77 2.59 -2.95 0.99", "Zn 53 (4 O) 3.32 24.0 26.2 26.6 26.7 0.70", "Zn 64 (4 O) 3.48 -9.9 -15.7 -15.8 -16.2 0.74", "O 140 (In3Zn) 3.55 -1.96 1.56 1.45 1.62 0.88", "Zn 39 (4 O, was 3 O) 3.61 53.7 28.4 28.9 28.8 0.18", "O 76 (Ga2Zn) 3.62 5.32 5.02 4.61 5.24 0.26", "Zn 49 (4 O, was 5 O) 3.64 19.6 -19.1 -19.4 -19.9 0.59", "O 98 (Zn4) 3.70 1.69 1.15 1.10 1.16 0.63", "Ga 26 (4 O) 3.73 -9.4 -10.9 -10.8 -11.3 0.52", "Zn 71 (4 O) 3.77 23.6 24.7 25.3 25.0 0.57", "Ga 35 (4 O) 3.92 17.0 16.0 16.0 16.5 0.46", "O 101 (In3Zn) 3.96 -1.94 -1.73 -1.67 -1.79 0.88"]}, "run_times": ["r²SCAN ground state, with core levels and field gradients, in VASP, 2 runs (162 atoms): 559 to 744 s each on 16 vCPUs (AMD EPYC).", "LAK ground state, with core levels and field gradients, in VASP (162 atoms): 844 s on 16 vCPUs (Intel Xeon).", "HSE06 ground state, with core levels and field gradients, in VASP (162 atoms): 2,359 s on 16 vCPUs (AMD EPYC)."]}